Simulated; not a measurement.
{"formula": "K3NaCr2O8", "space_group": "C2/c", "property": "refractive index and optical absorption", "method": {"name": "r²SCAN by independent particles, moved to HSE06's gap, without excitons, local fields, phonons or spin–orbit coupling", "program": "dft", "known_error": "In our tests on 54 crystals with direct gaps over 1.2 eV, it missed the refractive index measured below the gap by 3% on average, while Abbe numbers were about a quarter too high, and absorption near the edge was often only half the measured."}, "notes": ["The chromate ion also absorbs light below this gap, by an excitation within the ion, so the gap is no edge of absorption. The onsets and the Abbe number are then too high, and the index too low.", "The onsets share the error of HSE06's gap. We have no test on chromates, and in our tests on 35 oxides of other early transition metals with wide gaps, HSE06 lay 1.0 eV above the measured edge of absorption on average.", "Coordinates of k are in the reciprocal axes of the conventional cell.", "The remaining notes are on the crystal's structure and ground state.", "In a chromate or an alkali metal's vanadate, the gap in r²SCAN can be too wide, as four were by 15 to 23% in our tests."], "values": {"refractive_index_at_long_wavelengths": 1.85, "electronic_permittivity": 3.41, "refractive_index_at_589_nm": 1.9, "refractive_index_at_589_nm_by_polarisation": {"along a": 1.89, "along b": 1.9, "along c": 1.93}, "birefringence_at_long_wavelengths": 0.034, "birefringence_at_589_nm": 0.038, "abbe_number": 20, "onset_of_direct_absorption_at_1_per_μm_eV": 4.57, "onset_above_band_gap_eV": 0.11, "onset_of_direct_absorption_at_10_per_μm_eV": 4.62, "direct_absorption_at_589_nm_per_μm": 0, "efficiency_of_an_ideal_solar_cell_0.5_μm_thick_by_direct_absorption_percent": 0.0}, "measured": ["Measured on K3Na(CrO4)2 (hexagonal, P-3m1): refractive index 1.7361 (at 589 nm, along c).", "Measured on K3Na(CrO4)2 (hexagonal, P-3m1): refractive index 1.7278 (at 589 nm, in the basal plane).", "Measured on NaK3(CrO4)2 (P-3m1): refractive index 1.728 (at 589 nm, middle principal value)."], "structure": {"cell": {"a": 10.059, "b": 5.83, "c": 14.971, "beta": 89.75}, "sites": [["K", "4e", 0, 0.0564, 0.25], ["K", "8f", 0.172, 0.4796, 0.5858], ["Na", "4a", 0, 0, 0], ["Cr", "8f", 0.1625, 0.4832, 0.8644], ["O", "8f", 0.0829, 0.2416, 0.8836], ["O", "8f", 0.0826, 0.306, 0.4149], ["O", "8f", 0.1718, 0.4613, 0.2583], ["O", "8f", 0.1876, 0.0336, 0.092]], "relaxed_in": "r²SCAN", "starting_structure": "a measured one from the Crystallography Open Database"}, "ground_state": {"method": "r²SCAN", "program": "dft", "energy_above_hull_meV_per_atom": 0, "magnetic_order": "none"}, "notes_on_the_results": {"notes": ["Every transition is moved up by 1.18 eV, which makes the least direct gap 4.48 eV, as in HSE06. The band gap in HSE06 is 4.46 eV, and without phonons nothing is absorbed between the two.", "The transition across r²SCAN's least direct gap, at the zone-boundary point k = (0.5, 0.5, 0), is forbidden or nearly so: its Kane energy 2|p|²/m is under 0.01 eV. The first transition at that point whose mean Kane energy is 1 eV or more lies 2.12 eV higher.", "The polarisations' onsets lie close together: their spread, from where one reaches 1 per μm to where all do, is 0.03 eV.", "Up to 11 eV, the mean ε₂, smoothed by 0.1 eV, has 5 peaks, of which the lowest in energy and the most prominent are 7.4 at 4.9 eV, 5.3 at 6.7 eV, 5.9 at 8.0 eV and 3.4 at 9.8 eV."]}, "run_times": {"this_property": ["HSE06 single point with band energies (28 atoms, 12 k-points, bands at 6 k-points): 29 s on 16 vCPUs (AMD EPYC).", "r²SCAN single point with independent-particle optics (28 atoms, 42 k-points, 111 empty bands, k·p interpolation between the k-points): 12 min on 4 vCPUs (AMD EPYC).", "r²SCAN single point with independent-particle optics (28 atoms, 42 k-points, 1 k-point for the optics, 66 empty bands): 20 s on 16 vCPUs (AMD EPYC).", "Together these used 61 vCPU-minutes."]}}